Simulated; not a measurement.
{"formula": "Ra(NH3)2(BH4)2", "space_group": "Pnc2", "property": "electric field gradients and quadrupole couplings", "method": {"name": "r²SCAN+rVV10", "program": "dft", "known_error": "In our tests on 74 crystals, 83 quadrupole couplings of various elements lay typically 10% from the measured ones, and within 25% four times in five, though small ones can be far off."}, "notes": ["The gradients are for atoms at rest. Vzz is the tensor's principal value of largest size. A coupling is the size of eQVzz/h, for the isotope's tabulated quadrupole moment Q (Stone, IAEA, INDC(NDS)-0833, 2021). A site's number counts its element's sites in the structure's order.", "We haven't compared a gradient at Ra with measurement, so the known error doesn't cover it.", "Our tests had no ²H, and no ¹⁴N in a molecule. Where water or a CH₃, NH₃ or NH₄ group turns, a measured coupling is an average, and can be far smaller.", "The values leave out spin–orbit coupling.", "The remaining notes are on the crystal's structure and ground state.", "Nearly all the compounds of Ra from which the hull is built are copies of like elements' compounds, so a missing competing phase is likelier than usual.", "The gap in r²SCAN+rVV10 is typically 20 to 30% too narrow, by our tests."], "caution": "Some of these results are doubtful; see the notes after them.", "values": {"sites": {"Ra": {"Vzz_1e21_V_per_m2": 22.3, "asymmetry": 0.55}, "B": {"Vzz_1e21_V_per_m2": -0.22, "asymmetry": 0.89, "Vzz_axis": "at 18° to the line to its nearest atom, an H", "isotope": "11B", "quadrupole_coupling_size_MHz": 0.213, "highest_NQR_line_MHz": 0.12}, "N": {"Vzz_1e21_V_per_m2": -7.22, "asymmetry": 0.07, "isotope": "14N", "quadrupole_coupling_size_MHz": 3.57, "highest_NQR_line_MHz": 2.73}, "H1": {"Vzz_1e21_V_per_m2": 1.72, "asymmetry": 0.07, "isotope": "2H", "quadrupole_coupling_size_MHz": 0.119, "highest_NQR_line_MHz": 0.091}, "H2": {"Vzz_1e21_V_per_m2": 1.7, "asymmetry": 0.06, "isotope": "2H", "quadrupole_coupling_size_MHz": 0.117, "highest_NQR_line_MHz": 0.09}, "H3": {"Vzz_1e21_V_per_m2": 3.56, "asymmetry": 0.1, "isotope": "2H", "quadrupole_coupling_size_MHz": 0.246, "highest_NQR_line_MHz": 0.191}, "H4": {"Vzz_1e21_V_per_m2": 1.8, "asymmetry": 0.08, "isotope": "2H", "quadrupole_coupling_size_MHz": 0.124, "highest_NQR_line_MHz": 0.096}, "H5": {"Vzz_1e21_V_per_m2": 1.79, "asymmetry": 0.08, "isotope": "2H", "quadrupole_coupling_size_MHz": 0.124, "highest_NQR_line_MHz": 0.095}, "H6": {"Vzz_1e21_V_per_m2": 3.66, "asymmetry": 0.09, "isotope": "2H", "quadrupole_coupling_size_MHz": 0.253, "highest_NQR_line_MHz": 0.196}, "H7": {"Vzz_1e21_V_per_m2": 3.53, "asymmetry": 0.1, "isotope": "2H", "quadrupole_coupling_size_MHz": 0.244, "highest_NQR_line_MHz": 0.19}}}, "structure": {"cell": {"a": 6.734, "b": 6.73, "c": 8.409}, "sites": [["Ra", "2a", 0, 0, 0.0093], ["B", "4c", 0.2342, 0.2452, 0.2638], ["N", "4c", 0.3162, 0.6933, 0.0126], ["H", "4c", 0.1265, 0.1439, 0.3492], ["H", "4c", 0.1264, 0.1528, 0.6781], ["H", "4c", 0.2683, 0.56, 0.055], ["H", "4c", 0.3391, 0.1459, 0.8435], ["H", "4c", 0.336, 0.1345, 0.1825], ["H", "4c", 0.3732, 0.6639, 0.9031], ["H", "4c", 0.436, 0.7689, 0.5801]], "relaxed_in": "r²SCAN+rVV10", "starting_structure": "a guess, made by putting other elements into another crystal's structure, with its cell estimated from like compounds, by learned potentials and a fit to DFT's volumes"}, "ground_state": {"method": "r²SCAN+rVV10", "program": "dft", "energy_above_hull_meV_per_atom": 5, "magnetic_order": "none"}, "notes_on_the_results": {"notes": ["By Löwdin's projections, B's p orbital along the axis of Vzz holds 0.98 electrons, and the two across it 0.93 each on average. These counts move charge from anions to cations, so they compare only between sites with like neighbours, and to about 0.03 electron. In our tests an imbalance of under 0.2 electron followed the gradient poorly.", "Where the asymmetry is near 1, Vzz's sign and axis say little."]}, "run_times": {"this_property": ["r²SCAN+rVV10 single point with electric field gradients (38 atoms, 96 k-points): 17 s on 16 vCPUs (Intel Xeon).", "r²SCAN+rVV10 single point (38 atoms, 96 k-points): 23 s on 16 vCPUs (Intel Xeon).", "Together these used 11 vCPU-minutes."]}}